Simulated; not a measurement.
{"material": "amorphous Si₆₀Al₄₀ oxynitride with 11% N", "nominal_atomic_percent": {"Al": 14.78, "N": 6.94, "O": 56.11, "Si": 22.17}, "how_its_cells_were_made": "The learned potential PET-MAD-S 1.6 cooled 6 melts of about 101 atoms (starting temperature 4000 to 4200 K) at 88 to 93 K/ps, with its pressure corrected to DFT's, to 45% of their starting temperature, and then to 300 K in a few ps. VASP, in r²SCAN+rVV10 without spin, then relaxed each glass's atoms and volume at 0 K. Springs kept the hot anions from pairing. So fast a quench leaves more disorder than a real glass has, and the composition may really crystallise or unmix.", "cell": "Number 1 of 6. One cell's values scatter about the glass's.", "atoms_in_the_cell": {"Al": 15, "N": 7, "O": 56, "Si": 22}, "structure": {"method": "A learned potential's quench, last relaxed in r²SCAN+rVV10 by our DFT code.", "cubic_cell_side_angstrom": 10.883, "positions_angstrom": {"Al": [[2.23, 4.08, 9.44], [3.77, 0.27, 1.76], [8.2, 1.27, 0.3], [4.71, 0.05, 7.71], [0.2, 0.01, 5.28], [6.64, 6.73, 1.67], [3.7, 5.97, 2.63], [8.66, 8.61, 7.76], [4.59, 7.85, 5.12], [5.34, 5.41, 10.53], [6.75, 10.78, 9.39], [0.7, 9.75, 2.33], [4.24, 5.94, 7.64], [6.0, 7.9, 8.17], [3.31, 2.71, 3.66]], "N": [[4.16, 0.95, 3.9], [5.85, 10.86, 6.18], [4.15, 1.82, 6.67], [10.52, 10.36, 3.61], [2.67, 5.37, 8.26], [0.01, 5.85, 7.48], [5.17, 1.15, 9.28]], "O": [[1.36, 2.38, 7.23], [2.74, 3.33, 5.14], [2.79, 2.41, 9.55], [7.04, 10.75, 0.23], [0.79, 9.75, 6.39], [0.5, 4.2, 9.53], [7.61, 1.69, 9.56], [5.92, 8.77, 4.51], [10.53, 9.21, 9.37], [10.61, 0.88, 8.52], [1.64, 3.58, 0.98], [8.41, 10.22, 8.65], [7.96, 10.13, 2.45], [7.15, 8.58, 6.83], [7.83, 2.43, 1.47], [0.54, 8.79, 0.95], [7.17, 5.95, 0.13], [9.57, 7.2, 10.77], [4.9, 4.73, 6.61], [8.89, 5.12, 9.23], [9.77, 8.03, 6.61], [3.12, 10.22, 7.68], [5.85, 2.69, 5.06], [4.07, 2.12, 0.92], [10.3, 2.5, 2.1], [5.27, 6.46, 9.06], [0.66, 6.61, 4.92], [6.67, 8.32, 1.1], [6.48, 2.91, 7.62], [4.2, 6.58, 4.11], [1.96, 1.97, 2.82], [9.66, 0.38, 0.0], [2.42, 10.21, 2.81], [1.96, 0.75, 5.23], [8.24, 10.07, 5.04], [7.77, 7.51, 8.9], [3.57, 4.64, 10.75], [8.61, 4.04, 3.48], [2.07, 7.74, 7.29], [4.77, 7.48, 6.84], [4.99, 6.1, 1.37], [7.49, 6.36, 3.1], [10.11, 6.18, 2.83], [3.73, 4.07, 2.55], [1.12, 7.15, 9.7], [10.21, 1.3, 5.96], [8.56, 1.42, 3.76], [1.98, 6.4, 2.53], [5.89, 3.79, 10.07], [3.18, 0.04, 0.11], [3.17, 9.28, 5.23], [9.79, 3.3, 7.63], [0.82, 4.27, 3.46], [5.66, 9.58, 8.7], [5.23, 10.33, 2.02], [9.08, 5.88, 5.26]], "Si": [[0.73, 5.92, 3.43], [6.8, 9.57, 5.58], [0.87, 3.09, 2.35], [3.27, 3.58, 1.03], [8.36, 6.43, 10.01], [8.84, 10.7, 3.67], [8.79, 2.65, 2.74], [5.33, 3.24, 6.54], [8.79, 5.64, 3.66], [9.85, 10.69, 9.41], [6.26, 2.55, 9.18], [0.05, 8.06, 10.49], [6.66, 9.82, 1.54], [2.53, 2.15, 6.18], [1.46, 6.51, 8.2], [10.25, 4.61, 8.48], [10.65, 1.98, 7.33], [5.17, 1.2, 5.27], [3.75, 1.35, 10.24], [2.22, 9.25, 6.8], [2.97, 10.67, 4.31], [10.31, 6.61, 6.05]]}}, "density": {"method": "The volume that VASP's r²SCAN+rVV10 gave after the learned potential's quench.", "known_error": "It was 4% from the measured density (root mean square) in 45 oxide glasses and dense films.", "g_per_cm3": 2.6}, "thermal_conductivity": {"method": "Calculated by the harmonic theory of Allen and Feldman, in r²SCAN+rVV10 without spin, by our plane-wave PAW DFT code. That relaxed the cell's atoms again at its volume, to 0.003 eV/Å, and found its force constants by perturbation theory, at 500 eV and Γ. They were interpolated to 4×4×4 wavevectors, with the long-ranged forces of the Born charges. A mode's diffusivity sums its couplings to the others by the heat flux, and we gave that sum's delta function a Gaussian's standard deviation of 1.5 meV, which is four spacings of the lower half of the modes. The modes have Bose–Einstein statistics, and the structure is frozen at every temperature. Anharmonicity, the long free paths of sound waves, any electrons' heat and a film's interfaces are left out.", "known_error": "It usually reads low, and it failed its check on films. For about 55 bulk oxide glasses at room temperature, it gave a median 0.8 of the measured value, and 0.65 to 1.1 for eight in ten. About a quarter of those were measured as diffusivities, which we multiplied by our own heat capacities. For 19 oxide and nitride films the median was 0.8 too, but that range was 0.5 to 1.6, and it predicted the changes between one laboratory's films no better than assuming none. In–Zn and In–Ga–Zn oxides read 0.45 to 0.75, and no oxide of Hf or Zr could be checked. Other temperatures are nearly unchecked, and the cold values can be much lower still, as Si₃N₄'s was at 100 K.", "at_300_k_w_per_m_k": 0.972, "along_x_y_and_z_at_300_k_w_per_m_k": [0.948, 0.982, 0.985], "by_temperature_w_per_m_k": {"100 K": 0.43, "150 K": 0.633, "200 K": 0.781, "250 K": 0.89, "300 K": 0.972, "400 K": 1.08, "500 K": 1.15, "600 K": 1.19}}, "dielectric_response": {"method": "Perturbation theory in r²SCAN+rVV10 by our DFT code, on a shifted 2×2×2 mesh, with the ions' part from the harmonic modes at Γ. One soft mode can dominate that part in a cell.", "known_error": "These weren't themselves checked against measurements. In 356 oxide cells both constants were a median 2% above those of a method in VASP, whose static constant erred by about 25% against measured oxides. That one was 1.6 to 1.8 times too high for five of nine films with much La or Zr, and only 0.4 to 0.6 of the four highest measured constants, those of Nb₂O₅, SrTa₂O₆, LaLuO₃ and a bismuth borate.", "electronic_dielectric_constant": 2.54, "static_dielectric_constant": 5.49, "mean_born_charges_e": {"Al": 2.71, "N": -2.01, "O": -1.7, "Si": 3.11}}, "run_times": ["r²SCAN+rVV10 relaxation, perturbation theory with a field and Allen–Feldman sums in our DFT code (100 atoms): 345 s on 16 vCPUs (AMD EPYC)."]}